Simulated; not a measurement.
{"material": "Eu on CdTe(001)", "family": "semiconductors under one contact", "design": {"semiconductor": "CdTe", "face": "(001)", "contact": "Eu"}, "name": "Eu on CdTe(001)", "semiconductor": "CdTe", "semiconductor_face": "(001)", "contact": "Eu", "contact_structure": "bcc", "contact_space_group": "Im-3m", "spin": "parallel moments", "terminating_element": null, "segregated_element": null, "method": "Periodic cells of alternating semiconductor and contact, each with two interfaces and its own orientation of the contact, which takes the strain. The learned potential PET-MAD chose each cell's endings and arrangement. Our DFT code then relaxed all but the semiconductor's middle in r²SCAN (PAW, 480 eV). A barrier joins r²SCAN's Fermi level to the bulk's HSE06 band edges through the electrostatic potential in that middle, with spin–orbit coupling in the valence edge. It and the interface energy are means of the cell's two interfaces. The interface energy is against the bulk semiconductor and the strained contact, whose strain energy is the learned potential's, at the chemical potentials given, which are in the middle of any range that is left free, and against the pure element for any added atoms. That with no reservoir has each cell at the potentials that favour it least, of those that the two crystals allow. A relaxation has settled once its forces are under 0.12 eV/Å and the next step promises under 0.03 eV, or once they are under 0.35 eV/Å and two steps have gained under 0.03 eV.", "check_against_measurements": {"summary": "The calculated electron barriers were compared with 84 published values, for cleanly laid metals and a few silicides on 16 semiconductors, and their difference between two semiconductors under one contact was 0.42 eV off (root mean square), or 0.38 eV without two partly finished cases. Diamond, SiC, GaN and ZnO were then set aside, as their barriers had been 0.6 to 1.2 eV off in separate checks of changing the contact, and on the other eleven it was 0.30 eV off, against 0.58 eV for predicting none, with barriers that were 0.16 eV too low on average, and nearly 0.4 eV on ZnS, ZnTe and CdTe. The difference between two contacts on one III–V crystal was worse than predicting none, and so was that between two nitrides or other such compounds on Si or Ge. On Ge, counting a later comparison, six of the seven contacts that were calculated under 0.35 eV measure 0.49 to 0.60. The ordered alloys, InAs, GaSb, AlSb, AlP, BP, BAs, BeTe, CdSe, the polar faces of CdS, compound contacts on any of these but Si and Ge, hole barriers, interface energies and the effect of changing the face are unchecked.", "properties": {"electron barrier": {"bar": "missed, with an error in a change of 0.42 eV, against a bar of 0.40 and 1.50 for predicting no change, once two partly finished cases are counted", "least_change_taken_as_resolved": "0.45 eV"}}, "failed": {"a barrier's change between two contacts on one III–V crystal": "an error in a change of 0.22 eV, against a bar of 0.40 and 0.17 for predicting no change", "a barrier's change between two nitrides or other such compounds on Si or Ge": "an error in a change of 0.36 eV, against a bar of 0.40 and 0.26 for predicting no change"}}, "notes": ["every interface is clean and at 0 K; the search lets the outer 3 to 4 Å of each crystal mix, which for a reactive metal can take up most or all of the contact, as that may be only 11 Å thick", "the search is short and can miss the lowest arrangement, and the barriers have no image lowering or band bending", "the k-mesh is shifted to leave out the zone's centre, so states at a band's very edge aren't sampled; a negative barrier means that the Fermi level lies in the band, and its size is rough", "VASP supplied the band edges' small steps from the k-mesh to the true extrema, and the spin–orbit shift", "the learned potential was given Sr in place of Eu", "the learned potential has no spin; in r²SCAN the moments were set parallel and no other order was tried, though the real crystal may be antiferromagnetic or nonmagnetic"], "caution": "Some of these results are doubtful; see the notes after them.", "electron_barrier_eV": 0.08, "hole_barrier_eV": 1.16, "hse06_band_gap_eV": 1.24, "interface_energy_J_per_m2": -4.3, "interface_energy_with_no_reservoir_J_per_m2": -3.77, "values_are": "means over the cells", "cells_without_a_result": 0, "barrier_standard_error_eV": 1.32, "barrier_standard_error_is": "from the difference between a cell's two interfaces", "chemical_potentials_against_the_elements_eV": {"Cd": -0.57, "Te": -0.57, "Eu": 0.0}, "cells": [{"contact_face": "(100)", "contact_strains_percent": [4.3, 4.3], "area_angstrom2": 43.0, "formula": "Cd15Eu11Te20", "electron_barrier_eV": 0.08, "hole_barrier_eV": 1.16, "interface_energy_J_per_m2": -4.3, "rough_electron_barriers_at_the_semiconductors_upper_and_lower_faces_from_the_field_in_its_middle_eV": [1.4, -1.25], "k_mesh": [4, 4, 1], "largest_force_eV_per_angstrom": 0.061, "relaxation_settled": true, "thickest_mixed_layer_angstrom": 8.5, "contact_atoms": 11, "contact_atoms_over_3.6_angstrom_from_the_semiconductors": 0, "structure_from_the_learned_potential": {"lattice_angstrom": [[4.639, 4.639, 0.0], [-4.639, 4.639, 0.0], [-2.814, -0.543, 38.763]], "species": ["Te", "Te", "Eu", "Te", "Eu", "Cd", "Cd", "Te", "Eu", "Eu", "Te", "Te", "Cd", "Cd", "Te", "Te", "Cd", "Cd", "Te", "Te", "Cd", "Cd", "Te", "Te", "Cd", "Cd", "Te", "Te", "Cd", "Cd", "Te", "Te", "Eu", "Eu", "Te", "Te", "Cd", "Cd", "Te", "Eu", "Cd", "Eu", "Eu", "Te", "Eu", "Eu"], "cartesian_positions_angstrom": [[-0.764, 8.553, -18.072], [-0.837, 3.883, -18.078], [-0.878, 8.492, -14.786], [1.518, 6.222, -14.904], [-0.755, 3.848, -14.691], [-2.961, 6.285, -13.437], [-0.272, 5.962, -12.028], [0.106, 9.055, -11.826], [2.356, 4.619, -9.596], [-2.315, 4.646, -9.5], [-0.001, 2.343, -8.398], [0.01, 6.924, -8.315], [-2.298, 2.317, -6.475], [2.33, 2.324, -6.474], [-2.32, 4.639, -4.92], [2.32, 4.639, -4.92], [4.639, 4.639, -3.28], [0.0, 4.639, -3.28], [0.0, 2.32, -1.64], [0.0, 6.959, -1.64], [2.32, 6.959, 0.0], [2.32, 2.32, 0.0], [-2.32, 4.639, 1.64], [2.32, 4.639, 1.64], [4.639, 4.639, 3.28], [0.0, 4.639, 3.28], [0.0, 2.32, 4.92], [0.0, 6.959, 4.92], [2.32, 6.958, 6.614], [2.318, 2.312, 6.584], [-2.214, 4.652, 8.185], [2.2, 4.616, 8.217], [0.003, 9.118, 10.29], [-0.001, 4.545, 10.68], [2.284, 6.973, 11.59], [-2.454, 6.658, 11.84], [-2.772, 4.356, 13.83], [-0.925, 7.428, 14.228], [0.561, 4.538, 14.465], [3.771, 6.184, 14.262], [-1.466, 5.517, 16.386], [0.838, 7.947, 17.207], [1.235, 3.403, 17.367], [3.398, 5.881, 17.532], [3.361, 5.702, 20.725], [-1.315, 5.633, 20.554]]}, "structure_relaxed_in_r2scan": {"lattice_angstrom": [[4.639, 4.639, 0.0], [-4.639, 4.639, 0.0], [-2.802, -0.494, 38.328]], "species": ["Te", "Te", "Eu", "Te", "Eu", "Cd", "Cd", "Te", "Eu", "Eu", "Te", "Te", "Cd", "Cd", "Te", "Te", "Cd", "Cd", "Te", "Te", "Cd", "Cd", "Te", "Te", "Cd", "Cd", "Te", "Te", "Cd", "Cd", "Te", "Te", "Eu", "Eu", "Te", "Te", "Cd", "Cd", "Te", "Eu", "Cd", "Eu", "Eu", "Te", "Eu", "Eu"], "cartesian_positions_angstrom": [[-0.753, 8.509, -17.873], [-0.814, 3.848, -17.894], [-0.819, 8.446, -14.658], [1.57, 6.16, -14.738], [-0.726, 3.802, -14.588], [-2.941, 6.196, -13.568], [-0.29, 5.99, -11.983], [0.17, 9.1, -11.752], [2.358, 4.636, -9.585], [-2.338, 4.65, -9.401], [-0.012, 2.355, -8.401], [-0.012, 6.923, -8.338], [-2.309, 2.314, -6.534], [2.31, 2.331, -6.534], [-2.32, 4.639, -4.92], [2.32, 4.639, -4.92], [4.639, 4.639, -3.28], [0.0, 4.639, -3.28], [0.0, 2.32, -1.64], [0.0, 6.959, -1.64], [2.32, 6.959, 0.0], [2.32, 2.32, 0.0], [-2.32, 4.639, 1.64], [2.32, 4.639, 1.64], [4.639, 4.639, 3.28], [0.0, 4.639, 3.28], [0.0, 2.32, 4.92], [0.0, 6.959, 4.92], [2.321, 6.939, 6.64], [2.316, 2.304, 6.616], [-2.214, 4.633, 8.23], [2.22, 4.602, 8.276], [0.025, 9.142, 10.332], [0.001, 4.554, 10.722], [2.312, 6.957, 11.54], [-2.484, 6.665, 11.776], [-2.819, 4.337, 13.841], [-1.192, 7.513, 14.29], [0.584, 4.64, 14.383], [3.836, 6.287, 14.207], [-1.461, 5.499, 16.396], [0.858, 7.88, 17.061], [1.283, 3.439, 17.223], [3.469, 5.85, 17.391], [3.381, 5.704, 20.574], [-1.278, 5.648, 20.343]]}}], "notes_on_the_results": {"notes": ["in cell 1 the two interfaces together are rich in the semiconductor's anions, as the search could choose among a face's endings and add atoms; a real contact with fewer to draw on could have another barrier", "in cell 1 none of the contact's atoms is clear of the semiconductor's, so the Fermi level is the reacted layer's, which needn't be a metal", "at electron barriers under 0.12 eV the Fermi level is inside r²SCAN's own conduction band, whose electrons may hold the barrier up", "at hole barriers under −0.04 eV the Fermi level is inside r²SCAN's own valence band, whose holes may hold the barrier up", "in its cell the two crystals have mixed, so the interface isn't abrupt: the barrier there is that of the mixed layer found, and not of the contact's own crystal and face, and the interface energy includes the heat of that reaction, as far as this thin cell and short search let it go", "the search could add or remove atoms at the chemical potentials given, as if from a reservoir, and the interface energy includes what that gained; had the two crystals been their only source, with pure elements left over, the same cells would give −3.77 J/m², or less if those elements reacted in turn", "the learned potential has this contact's own cell up to 8% from r²SCAN's, so its choice of cells, and the strain energy that the interface energy rests on, are less sure", "the calculated gap is 0.2 to 0.4 eV narrower than the measured one"]}, "run_times": ["structure search with the learned potential PET-MAD, 3 runs (46 to 92 atoms): 272 to 552 s each on 16 vCPUs (AMD EPYC).", "r²SCAN relaxation in our DFT code (46 atoms): 114 s on 16 vCPUs (AMD EPYC).", "r²SCAN single point in our DFT code (46 atoms): 558 s on 16 vCPUs (AMD EPYC)."]}